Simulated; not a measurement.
{"formula": "Zr4Rh2N", "space_group": "Fd-3m", "property": "thermal expansion", "method": {"name": "harmonic phonons by finite displacements in r²SCAN", "program": "Our DFT code for the forces and phonopy 4.13 for the interpolation, with our own scripts for the force constants and sums", "known_error": "In our tests of r²SCAN, 11 of 136 crystals with a measured structure had an imaginary mode, and in 7 crystals whose lowest mode was at 20i to 73i cm⁻¹, VASP's lay within 9 cm⁻¹ of it."}, "notes": ["The electrons are smeared by 0.15 eV, which weakens any anomaly that comes from the Fermi surface.", "In a metal an imaginary mode can depend on the functional: in our test on a compound without moments, one of about 70i cm⁻¹ in r²SCAN was a real 75 in PBEsol.", "The k-points can move a metal's low modes far: in our tests a denser mesh raised one by half in one metal, and made a large imaginary one real in another."], "structure": {"origin_choice": 2, "cell": {"a": 12.393}, "sites": [["Zr", "16c", 0, 0, 0], ["Zr", "48f", 0.4421, 0.125, 0.125], ["Rh", "32e", 0.2163, 0.2163, 0.2163], ["N", "16d", 0.5, 0.5, 0.5]], "relaxed_in": "r²SCAN", "starting_structure": "a calculated one from the Materials Project"}, "values": {"mean_linear_expansion_at_300_K_1e-6_per_K": null}, "ground_state": {"method": "r²SCAN", "program": "our DFT code", "energy_above_hull_meV_per_atom": 0, "magnetic_order": "none"}, "notes_on_the_results": {"notes": ["No expansion was calculated, since the quasi-harmonic approximation needs every phonon to be real.", "There are imaginary modes at 1 of the 3 wavevectors that were calculated. The lowest calculated mode is 27i cm⁻¹ at Γ. It has 61% of its kinetic energy on Rh and 39% on Zr. So the crystal, as calculated, would distort at 0 K, unless zero-point motion prevents it. Heat can make such a structure stable, which harmonic phonons can't show."]}, "run_times": {"this_property": ["Our DFT code, r²SCAN single point (28 atoms, 128 k-points): 32 s on 4 vCPUs (Intel Xeon).", "Our DFT code, r²SCAN single point, 44 runs: from 24 s (28 atoms, 8×8×8 k-mesh) to 10 min (56 atoms, 256 k-points) on 16 vCPUs (AMD EPYC), summing to 2.7 h.", "phonopy, phonon spectrum and thermal properties from given force constants (28 atoms): 3 s on 4 vCPUs (AMD EPYC).", "phonopy, phonon density of states from given force constants (28 atoms): 2 s on 4 vCPUs (AMD EPYC).", "Together these used 43 vCPU-hours."]}}